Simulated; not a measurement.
{"material": "amorphous SiO₂/largely crystalline HfO₂ with an oxide layer of 50% Dy and 50% Ta", "family": "dipole layers between amorphous silica and largely crystalline hafnia", "design": {"dopant": "Ta", "codopant": "Dy", "share": 50}, "added_cations_1e14_per_cm2": {"Dy": 3.63, "Ta": 3.63}, "method": "Learned potentials made this structure. NEP89 quenched the two films, and PET-MAD relaxed them, and then, with every mass set to 25 u, melted the middle of the stack at 5000 K, held it at 3200 K for 4.5 ps, cooled it to 1400 K in 9 ps and then to 100 K, and relaxed it. r²SCAN in our DFT code at 500 eV (PAW, Γ point, dipole correction) then relaxed it for up to 12 steps, towards 0.12 eV/Å. Atoms tagged 0 stayed where the potentials put them, and those tagged 2 moved as one body. The undoped stacks' and crystalline oxides' values were calculated beforehand in our DFT code, with the same PAW files. A threshold shift is the vacuum step of a blank, which is the same stack with a layer of HfO₂, less this stack's. The learned potential is poor for open 4f shells, so it melted Y in place of Dy, and only the DFT relaxation tells the two apart. There Dy is trivalent, with its 4f electrons held in the core, so their levels are left out of the gap.", "check_against_measurements": "This method missed its check: for six elements, differences between mean shifts were 0.32 V off, where 0.25 was allowed and predicting no change gives 0.44. That supports a large change's direction, and not its size. The other quantities are unchecked. Measured with Dy alone, in other stacks: about −0.25 V from a 1 nm cap, of which an unknown share reached the interface (Van Elshocht et al., Journal of Vacuum Science and Technology B 27, 209, 2009).", "limits": "There is no silicon channel, gate metal or fixed charge, and the layer was put at the interface by hand. The potentials have no explicit long-range electrostatics. PET-MAD's energies favour large dipoles more than r²SCAN's do, so it probably exaggerates differences between layers. The slab's free faces can set its gap. The melt's height is fixed by an assumed volume for each oxide, which the added thickness mostly repeats.", "note": "This is one small glass. Its step scatters from glass to glass by 0.6 to 1.2 V, depending on the layer, so only the mean of many is a prediction. A state's shares are as our DFT code divides it among the atoms, and another division would give other shares.", "caution": "Some of these results are doubtful; see the notes after them.", "zero_of_the_shifts": "The blank only adds HfO₂ to HfO₂, which should shift nothing, yet its vacuum step lies 0.26 ± 0.05 V from that of the stack with no layer, for an unknown cause. So the zero of these shifts is unsure by about that much, and those from the blank were mostly more negative than the measured ones. This layer's mean shift is negative from the blank and positive from the stack with no layer, so the calculation doesn't show which way it moves a threshold.", "threshold_shift_of_all_cells_V": {"mean": -0.116, "standard_error": 0.074, "cells": 128, "mean_from_the_stack_with_no_layer": 0.149}, "r2SCAN": {"vacuum_step_hafnia_less_silica_eV": -0.456, "slab_gap_eV": 3.904, "highest_filled_state_shares": {"Si": 0.0, "O": 0.95, "Hf": 0.05, "Ta": 0.0, "Dy": 0.0}, "lowest_empty_state_shares": {"Si": 0.02, "O": 0.38, "Hf": 0.03, "Ta": 0.55, "Dy": 0.03}, "threshold_shift_V": -1.327, "largest_force_left_eV_per_angstrom": 0.165, "dopants": {"Dy": {"effective_coordination_number": 5.76, "oxygen_bond_angstrom": 2.28, "share_of_its_oxygens_on_Si": 0.6, "share_of_its_oxygens_on_Hf": 0.35}, "Ta": {"effective_coordination_number": 4.99, "oxygen_bond_angstrom": 1.935, "share_of_its_oxygens_on_Si": 0.26, "share_of_its_oxygens_on_Hf": 0.53}}, "Si_O_Si_bridges": 40, "oxygens_on_one_Si": 15, "O_O_bonds": 0}, "structure_from_the_learned_potentials": {"cell_angstrom": [10.5, 10.5, 29.0], "elements": "Si Si Si O O Si O Si O O O O O Si O Si O Si O O O Si O O Si O O O O O Si Si Si O Si Si O Si O O O O Si O Si O O O O O Si Si O O O Si Si O O O Si O O Si O O O O O O O O O O Hf O Hf Hf Hf O O Hf O O O O O O Hf Hf O Hf Hf O O Hf Hf O O Hf Hf Hf O O O Hf O Hf O Hf Hf O O O O O Hf O O Hf O O O O O O O O O O Hf O O O O O Hf O O Hf O O O Hf O O Ta Dy Ta O O O O O Dy Ta O O O Dy O Ta Dy O O O O O", "tags": "011111111000010101011101111100100011001111100111110000000001000010010111211122221121122112212122121221212111221211121122111121211211222121222221111111111111111111111111", "positions_angstrom": [[6.223, 4.49, 6.428], [6.155, 4.407, 9.547], [5.964, 3.108, 12.259], [1.716, 4.217, 11.77], [9.117, 7.692, 12.707], [1.388, 5.4, 10.735], [1.058, 4.878, 9.232], [0.095, 7.666, 12.095], [0.154, 6.318, 11.232], [4.187, 0.811, 5.777], [7.568, 8.087, 5.879], [6.368, 3.982, 7.956], [7.666, 4.291, 5.68], [1.294, 7.668, 14.836], [9.73, 7.758, 7.36], [6.29, 0.081, 13.001], [4.166, 2.169, 7.972], [5.513, 9.104, 15.618], [9.373, 4.705, 7.614], [6.575, 7.336, 12.736], [5.371, 9.797, 11.874], [3.872, 10.18, 11.449], [4.89, 8.663, 6.232], [7.939, 5.383, 17.535], [7.723, 8.299, 12.239], [7.065, 5.761, 9.788], [7.427, 8.365, 10.599], [3.284, 4.538, 16.644], [3.679, 10.112, 8.071], [10.27, 10.38, 7.088], [7.357, 10.388, 9.233], [9.988, 9.17, 8.102], [6.169, 7.696, 6.688], [6.127, 0.39, 8.253], [6.483, 7.269, 9.811], [4.187, 6.043, 11.067], [9.416, 6.224, 5.331], [9.2, 7.764, 5.825], [9.603, 3.24, 9.837], [2.662, 6.389, 10.677], [2.564, 6.385, 17.982], [0.979, 0.803, 10.55], [1.274, 9.711, 10.235], [8.571, 9.499, 8.779], [10.389, 3.931, 8.627], [5.027, 7.321, 10.476], [7.648, 0.77, 10.455], [6.503, 3.266, 10.677], [0.156, 8.985, 11.155], [7.699, 9.8, 12.862], [9.216, 4.729, 5.984], [3.746, 9.859, 6.451], [6.428, 7.874, 8.312], [5.076, 3.48, 5.822], [2.205, 9.547, 5.91], [0.645, 10.102, 5.754], [0.906, 2.618, 6.085], [0.977, 9.071, 8.722], [0.717, 1.18, 5.283], [4.639, 4.834, 9.998], [3.995, 2.358, 6.351], [5.842, 6.102, 6.39], [2.51, 2.918, 5.959], [4.596, 0.791, 8.734], [4.201, 0.915, 10.31], [0.59, 2.769, 7.705], [10.373, 3.712, 5.408], [2.799, 9.277, 10.655], [10.183, 8.895, 5.059], [10.468, 6.947, 15.329], [5.608, 10.264, 14.444], [4.415, 5.759, 12.637], [9.874, 4.547, 22.118], [2.38, 3.292, 18.636], [6.347, 1.973, 19.851], [8.049, 2.988, 19.47], [1.126, 0.412, 22.411], [6.374, 8.32, 23.508], [2.87, 3.073, 23.51], [6.374, 9.794, 22.119], [5.519, 6.737, 17.858], [9.839, 1.776, 19.666], [6.374, 1.821, 21.926], [1.147, 1.02, 20.163], [2.624, 6.84, 15.154], [4.622, 1.777, 23.883], [1.124, 1.782, 23.884], [4.656, 0.589, 20.29], [4.376, 2.983, 17.32], [9.874, 3.075, 23.511], [2.876, 9.797, 22.125], [9.98, 6.814, 19.773], [6.371, 3.072, 23.51], [4.102, 9.473, 16.363], [1.124, 7.03, 23.884], [9.877, 8.324, 23.512], [4.819, 9.906, 18.37], [2.874, 1.824, 21.925], [9.597, 0.553, 17.96], [4.624, 0.41, 22.41], [4.622, 5.658, 22.404], [7.924, 9.731, 18.349], [6.377, 7.07, 21.921], [4.577, 6.171, 20.319], [8.12, 1.777, 23.882], [8.969, 6.936, 16.609], [4.114, 2.37, 15.437], [3.0, 1.825, 19.792], [8.125, 7.027, 23.877], [1.123, 5.663, 22.408], [6.352, 6.892, 19.682], [1.12, 4.224, 23.937], [6.336, 8.89, 19.46], [1.851, 2.322, 13.822], [3.497, 8.824, 19.209], [4.623, 4.218, 23.932], [1.347, 4.665, 17.613], [9.838, 2.842, 13.106], [9.88, 1.826, 21.927], [2.875, 8.322, 23.51], [1.114, 5.654, 20.27], [9.603, 0.749, 14.798], [5.046, 5.137, 15.208], [6.47, 0.749, 18.317], [8.122, 4.219, 23.933], [8.528, 7.818, 18.602], [9.876, 9.796, 22.124], [9.014, 3.131, 15.903], [10.372, 6.081, 17.858], [6.373, 4.544, 22.118], [2.615, 7.206, 19.818], [0.837, 8.21, 19.781], [4.626, 7.025, 23.877], [2.873, 7.074, 21.924], [9.885, 7.076, 21.925], [3.662, 1.116, 17.938], [8.123, 5.659, 22.406], [8.27, 0.466, 20.205], [2.871, 4.546, 22.122], [8.124, 0.408, 22.411], [4.626, 9.467, 23.935], [8.123, 9.468, 23.936], [1.126, 9.472, 23.941], [4.101, 6.454, 16.559], [4.768, 3.071, 19.487], [0.996, 4.142, 15.601], [8.219, 3.62, 17.549], [3.18, 4.21, 14.303], [6.281, 5.939, 14.016], [8.081, 5.95, 20.335], [6.698, 4.282, 13.108], [4.367, 3.055, 12.473], [5.358, 7.602, 15.085], [6.555, 1.65, 12.768], [3.016, 0.619, 15.024], [0.077, 2.635, 14.791], [1.175, 1.349, 16.167], [6.389, 3.162, 17.319], [1.283, 9.249, 15.441], [2.47, 2.254, 11.679], [9.1, 9.007, 16.501], [10.371, 10.416, 16.208], [9.379, 1.816, 11.283], [6.554, 9.284, 16.823], [1.236, 7.822, 13.209], [7.753, 6.262, 15.059], [3.172, 0.336, 12.723], [10.18, 3.328, 18.323]]}, "structure_after_r2SCAN": {"cell_angstrom": [10.5, 10.5, 29.0], "elements": "Si Si Si O O Si O Si O O O O O Si O Si O Si O O O Si O O Si O O O O O Si Si Si O Si Si O Si O O O O Si O Si O O O O O Si Si O O O Si Si O O O Si O O Si O O O O O O O O O O Hf O Hf Hf Hf O O Hf O O O O O O Hf Hf O Hf Hf O O Hf Hf O O Hf Hf Hf O O O Hf O Hf O Hf Hf O O O O O Hf O O Hf O O O O O O O O O O Hf O O O O O Hf O O Hf O O O Hf O O Ta Dy Ta O O O O O Dy Ta O O O Dy O Ta Dy O O O O O", "tags": "011111111000010101011101111100100011001111100111110000000001000010010111211122221121122112212122121221212111221211121122111121211211222121222221111111111111111111111111", "positions_angstrom": [[6.223, 4.49, 6.428], [6.038, 4.462, 9.501], [5.764, 3.123, 12.15], [1.592, 4.405, 11.858], [8.924, 7.852, 12.487], [1.247, 5.49, 10.722], [1.065, 4.835, 9.249], [-0.104, 7.787, 11.888], [-0.032, 6.434, 11.027], [4.187, 0.811, 5.777], [7.568, 8.087, 5.879], [6.368, 3.982, 7.956], [7.666, 4.291, 5.68], [1.065, 7.616, 14.57], [9.73, 7.758, 7.36], [6.016, 0.144, 13.009], [4.166, 2.169, 7.972], [5.251, 9.048, 15.371], [9.373, 4.705, 7.614], [6.473, 7.221, 12.293], [5.165, 9.782, 11.901], [3.715, 10.258, 11.429], [4.89, 8.663, 6.232], [7.694, 5.317, 17.177], [7.49, 8.418, 12.155], [6.915, 5.833, 9.837], [7.1, 8.7, 10.48], [3.053, 4.626, 16.499], [3.679, 10.112, 8.071], [10.27, 10.38, 7.088], [7.275, 10.211, 9.36], [9.988, 9.17, 8.102], [6.169, 7.696, 6.688], [6.127, 0.39, 8.253], [6.309, 7.334, 9.816], [4.015, 6.132, 10.879], [9.416, 6.224, 5.331], [9.2, 7.764, 5.825], [9.585, 3.253, 9.826], [2.49, 6.493, 10.566], [2.27, 6.518, 17.638], [0.94, 0.887, 10.438], [1.203, 9.792, 10.183], [8.571, 9.499, 8.779], [10.389, 3.931, 8.627], [4.794, 7.439, 10.282], [7.594, 0.737, 10.482], [6.306, 3.276, 10.584], [-0.033, 9.155, 11.026], [7.383, 9.778, 13.014], [9.216, 4.729, 5.984], [3.746, 9.859, 6.451], [6.428, 7.874, 8.312], [5.076, 3.48, 5.822], [2.205, 9.547, 5.91], [0.645, 10.102, 5.754], [0.906, 2.618, 6.085], [0.977, 9.071, 8.722], [0.717, 1.18, 5.283], [4.498, 4.926, 9.825], [3.995, 2.358, 6.351], [5.842, 6.102, 6.39], [2.51, 2.918, 5.959], [4.596, 0.791, 8.734], [4.118, 0.939, 10.286], [0.59, 2.769, 7.705], [10.373, 3.712, 5.408], [2.671, 9.308, 10.674], [10.183, 8.895, 5.059], [10.196, 6.926, 14.978], [5.244, 10.412, 14.426], [4.279, 5.834, 12.432], [9.651, 4.391, 21.75], [2.14, 3.091, 18.268], [6.079, 1.934, 19.472], [7.86, 2.863, 19.27], [0.902, 0.256, 22.043], [6.151, 8.164, 23.14], [2.647, 2.918, 23.142], [6.151, 9.638, 21.751], [5.281, 6.776, 17.515], [9.619, 1.655, 19.365], [6.15, 1.666, 21.557], [0.91, 0.847, 19.828], [2.345, 6.669, 14.784], [4.399, 1.621, 23.515], [0.9, 1.626, 23.515], [4.465, 0.471, 19.917], [4.096, 3.036, 17.127], [9.65, 2.92, 23.142], [2.652, 9.641, 21.756], [9.73, 6.718, 19.422], [6.147, 2.916, 23.142], [3.822, 9.154, 16.172], [0.9, 6.874, 23.516], [9.654, 8.168, 23.144], [4.646, 9.768, 18.095], [2.651, 1.668, 21.557], [9.379, 0.505, 17.628], [4.4, 0.254, 22.042], [4.398, 5.502, 22.035], [7.732, 9.672, 18.051], [6.154, 6.914, 21.553], [4.358, 6.071, 19.937], [7.896, 1.621, 23.513], [8.72, 6.913, 16.289], [3.862, 2.512, 15.222], [2.753, 1.595, 19.421], [7.901, 6.871, 23.509], [0.9, 5.507, 22.039], [6.147, 6.79, 19.343], [0.896, 4.068, 23.569], [6.13, 8.784, 19.167], [1.623, 2.342, 13.678], [3.208, 8.873, 18.976], [4.399, 4.062, 23.563], [1.148, 4.68, 17.502], [9.624, 2.933, 12.969], [9.656, 1.67, 21.558], [2.651, 8.166, 23.142], [0.906, 5.506, 19.792], [9.529, 0.672, 14.423], [4.785, 5.206, 14.988], [6.276, 0.635, 17.997], [7.899, 4.064, 23.564], [8.278, 7.726, 18.291], [9.653, 9.641, 21.755], [8.721, 2.938, 15.737], [10.114, 6.039, 17.504], [6.15, 4.388, 21.75], [2.375, 7.219, 19.504], [0.58, 8.12, 19.517], [4.402, 6.869, 23.509], [2.649, 6.918, 21.555], [9.661, 6.92, 21.556], [3.522, 1.015, 17.499], [7.899, 5.503, 22.038], [8.086, 0.309, 19.86], [2.647, 4.39, 21.754], [7.9, 0.252, 22.042], [4.402, 9.311, 23.567], [7.899, 9.313, 23.568], [0.903, 9.316, 23.572], [3.819, 6.57, 16.272], [4.402, 2.952, 19.303], [0.728, 4.12, 15.481], [8.015, 3.568, 17.369], [2.853, 4.321, 14.148], [5.999, 5.959, 13.743], [7.86, 5.791, 19.964], [6.523, 4.279, 12.982], [4.169, 3.149, 12.328], [5.103, 7.666, 14.602], [6.305, 1.677, 12.706], [2.845, 0.696, 14.98], [-0.151, 2.634, 14.632], [0.934, 1.314, 15.994], [6.122, 3.115, 17.376], [1.112, 9.15, 15.27], [2.306, 2.366, 11.592], [8.868, 8.981, 16.211], [10.183, 10.34, 15.902], [9.33, 1.759, 11.201], [6.333, 9.171, 16.526], [1.06, 7.916, 12.966], [7.477, 6.363, 14.762], [3.01, 0.466, 12.664], [9.928, 3.325, 18.118]]}, "notes_on_the_results": {"known_limit": "Where our DFT code holds a lanthanide's 4f shell in the core, it uses pslibrary's PAW files with an added f projector. That projector was set by agreement with VASP, so a repeat in VASP isn't wholly independent. "}, "run_times": ["melt and quench of 2 cells with the learned potential PET-MAD, 64 runs (168 atoms): 2,017 to 6,355 s each on 4 vCPUs (AMD EPYC, Intel Xeon).", "r²SCAN relaxation in our DFT code, 128 runs (168 atoms): 111 to 1,017 s each on 16 vCPUs (AMD EPYC, Intel Xeon).", "HSE06 single point in our DFT code, 4 runs (168 atoms): 610 to 1,222 s each on 16 vCPUs (AMD EPYC, Intel Xeon)."]}